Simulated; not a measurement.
{"formula": "Ba6AsP2Cl3", "space_group": "C2/m", "property": "relaxed structure and formation energy", "method": {"name": "r²SCAN+rVV10", "program": "dft"}, "notes": ["A learned potential took the relaxation's first steps, and DFT finished it. No distortion of lower symmetry was looked for, except any that an order of spins or orbitals brings, so the crystal may be unstable against one.", "The hull is built from a list of measured and predicted phases of these elements, in the same method. Most of those were relaxed by a learned potential and then loosely by DFT, which in a few left the potential's cell as it was.", "A label such as Ba1 counts that element's sites, in the structure's order.", "The formation energy is relative to bcc Ba, grey As, black P (measured enthalpies usually start from red P or else from white P, which lies higher) and Cl₂ molecules.", "Our list of phases has no other structure of this formula, so none was compared.", "The gap in r²SCAN+rVV10 is typically 20 to 30% too narrow, by our tests."], "structure": {"cell": {"a": 8.091, "b": 14.015, "c": 7.914, "beta": 109.93}, "sites": [["Ba", "4i", 0.2615, 0, 0.7714], ["Ba", "8j", 0.2448, 0.1688, 0.2279], ["As", "2a", 0, 0, 0], ["P", "4g", 0, 0.3334, 0], ["Cl", "2d", 0, 0.5, 0.5], ["Cl", "4h", 0, 0.1664, 0.5]], "relaxed_in": "r²SCAN+rVV10", "before_relaxation": {"source": "a calculated one from the Alexandria database", "space_group": "C2/m", "cell": {"a": 8.136, "b": 14.095, "c": 8.175, "beta": 109.37}, "sites": [["Ba", "4i", 0.2645, 0, 0.7761], ["Ba", "8j", 0.2438, 0.1695, 0.223], ["As", "2a", 0, 0, 0], ["P", "4g", 0, 0.3335, 0], ["Cl", "2d", 0, 0.5, 0.5], ["Cl", "4h", 0, 0.1673, 0.5]]}}, "values": {"formation_energy_eV_per_atom": -2.008, "energy_above_hull_meV_per_atom": 0, "cohesive_energy_eV_per_atom": 4.3, "band_gap_eV": 1.3, "gap_is_direct": false, "least_direct_gap_eV": 1.31, "density_g_per_cm3": 4.2, "volume_Å3_per_atom": 35.15, "magnetic_order": "none", "dimensions_of_bonding": 3, "is_polar": false, "nearest_neighbours_Å": {"Ba–P": 3.17, "Ba–As": 3.22, "Ba–Cl": 3.34}, "neighbours": {"Ba1": "2 P at 3.17 Å, 1 As at 3.22 Å and 3 Cl (1 at 3.34 and 2 at 3.38 Å) [BaP₂AsCl₃ octahedron, angles 87 to 95°]", "Ba2": "2 P at 3.17 Å, 1 As at 3.22 Å and 3 Cl (1 at 3.35 and 2 at 3.39 Å) [BaP₂AsCl₃ octahedron, angles 87 to 95°]", "As": "6 Ba at 3.22 Å", "P": "6 Ba at 3.17 Å", "Cl1": "6 Ba (2 at 3.34 and 4 at 3.39 Å)", "Cl2": "6 Ba (2 at 3.35, 2 at 3.38 and 2 at 3.39 Å)"}, "lowest_mixture_of_other_formulas": [{"formula": "Ba2PCl", "space_group": "R-3m", "share_of_atoms": 0.667, "formation_energy_eV_per_atom": -1.997, "structure_is_from": "the Materials Project"}, {"formula": "Ba2AsCl", "space_group": "R-3m", "share_of_atoms": 0.333, "formation_energy_eV_per_atom": -2.033, "structure_is_by_analogy": true}], "energy_above_that_mixture_meV_per_atom": 0}, "notes_on_the_results": {"notes": ["Through its 1 As, 2 P and 3 Cl, each Ba shares edges with 12 Ba, and corners with 6 Ba (Ba–P/As/Cl–Ba 179 to 180°).", "No moments survive from a start with parallel spins.", "The band gap is indirect, from a point near k = (0.67, 0, −0.27) to the zone-boundary point k = (0.5, 0.5, −0.5). The least direct gap lies at the zone-boundary point k = (0.5, 0.5, −0.5). Here k is in the reciprocal axes of the conventional cell."], "on_the_method": {"known_error": "On compounds with a large volume per atom in our tests, it missed measured formation enthalpies by 0.06 eV per atom and volumes by 1.7% on average. Its competing phases and elements may have used any of our builds. Put on one zero, their energies agreed within 0.13 meV per atom in nine of ten, but about one magnetic run in fifty ended in another state."}}, "run_times": {"relaxation_and_ground_state": ["The learned potential PET-MAD, first guess at the structure, which DFT may not use (12 atoms): 11 s on 4 vCPUs (AMD EPYC).", "r²SCAN+rVV10 single point (12 atoms, 3×3×3 k-mesh, spin-polarised): 24 s on 4 vCPUs (Intel Xeon).", "r²SCAN+rVV10 relaxation, 2 runs (12 atoms): 9 s (3×3×3 k-mesh, 6 steps) and 14 s (96 k-points, 2 steps) on 16 vCPUs (Intel Xeon).", "r²SCAN+rVV10 single point with band energies, 2 runs (12 atoms, 3×3×3 k-mesh): 11 s (bands at 80 k-points) and 11 s (bands at 52 k-points) on 16 vCPUs (Intel Xeon).", "r²SCAN+rVV10 single point with band energies (12 atoms, 3×3×3 k-mesh, bands at 11 k-points): 38 s on 4 vCPUs (Intel Xeon).", "Together these used 17 vCPU-minutes."]}}